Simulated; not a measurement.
{"material": "amorphous SiO₂/largely crystalline HfO₂ with an oxide layer of 50% Sr and 50% Ta", "family": "dipole layers between amorphous silica and largely crystalline hafnia", "design": {"dopant": "Ta", "codopant": "Sr", "share": 50}, "added_cations_1e14_per_cm2": {"Sr": 3.63, "Ta": 3.63}, "method": "Learned potentials made this structure. NEP89 quenched the two films, and PET-MAD relaxed them, and then, with every mass set to 25 u, melted the middle of the stack at 5000 K, held it at 3200 K for 4.5 ps, cooled it to 1400 K in 9 ps and then to 100 K, and relaxed it. r²SCAN at 500 eV (PAW, Γ point, dipole correction) then relaxed it for up to 12 steps, towards 0.12 eV/Å. Atoms tagged 0 stayed where the potentials put them, and those tagged 2 moved as one body. The undoped stacks' and crystalline oxides' values were calculated beforehand in the DFT code, with the same PAW files. A threshold shift is the vacuum step of a blank, which is the same stack with a layer of HfO₂, less this stack's.", "check_against_measurements": "This method missed its check: for six elements, differences between mean shifts were 0.32 V off, where 0.25 was allowed and predicting no change gives 0.44. That supports a large change's direction, and not its size. The other quantities are unchecked. Measured with Sr alone, in other stacks: the most negative of five caps of unknown dose (Kirsch et al., Applied Physics Letters, 2008), whose shifts were 0.25 to 0.6 V in size (Sivasubramani et al., VLSI Symposium 2007).", "limits": "There is no silicon channel, gate metal or fixed charge, and the layer was put at the interface by hand. The potentials have no explicit long-range electrostatics. PET-MAD's energies favour large dipoles more than r²SCAN's do, so it probably exaggerates differences between layers. The slab's free faces can set its gap. The melt's height is fixed by an assumed volume for each oxide, which the added thickness mostly repeats.", "note": "This is one small glass. Its step scatters from glass to glass by 0.6 to 1.2 V, depending on the layer, so only the mean of many is a prediction. A state's shares are as the DFT code divides it among the atoms, and another division would give other shares.", "zero_of_the_shifts": "The blank only adds HfO₂ to HfO₂, which should shift nothing, yet its vacuum step lies 0.26 ± 0.05 V from that of the stack with no layer, for an unknown cause. So the zero of these shifts is unsure by about that much, and those from the blank were mostly more negative than the measured ones.", "threshold_shift_of_all_cells_V": {"mean": -0.627, "standard_error": 0.074, "cells": 128, "mean_from_the_stack_with_no_layer": -0.362}, "r2SCAN": {"vacuum_step_hafnia_less_silica_eV": -0.652, "slab_gap_eV": 4.37, "highest_filled_state_shares": {"Si": 0.0, "O": 0.95, "Hf": 0.05, "Ta": 0.0, "Sr": 0.0}, "lowest_empty_state_shares": {"Si": 0.02, "O": 0.38, "Hf": 0.1, "Ta": 0.49, "Sr": 0.01}, "threshold_shift_V": -1.189, "largest_force_left_eV_per_angstrom": 0.627, "dopants": {"Sr": {"effective_coordination_number": 5.9, "oxygen_bond_angstrom": 2.584, "share_of_its_oxygens_on_Si": 0.3, "share_of_its_oxygens_on_Hf": 0.55}, "Ta": {"effective_coordination_number": 4.94, "oxygen_bond_angstrom": 1.935, "share_of_its_oxygens_on_Si": 0.16, "share_of_its_oxygens_on_Hf": 0.68}}, "Si_O_Si_bridges": 45, "oxygens_on_one_Si": 6, "O_O_bonds": 0}, "structure_from_the_learned_potentials": {"cell_angstrom": [10.5, 10.5, 30.0], "elements": "Si O O O O Si Si O O O Si O Si O O Si Si O Si Si O O O O O O O Si O O Si O O O O O O O Si O Si Si O O Si O Si O O O O Si O O O O Si O O O Si O O Si O O Si O O Si Si Si O O O O Hf O O Hf Hf O O O O O Hf O O O O O Hf O O O Hf O O O O O O Hf O O Hf Hf Hf O O O O O Hf O O Hf Hf Hf O O Hf O O Hf O O O O Hf Hf O O Hf O Hf O Hf Hf O Hf Hf O O O Ta O Sr O O O O Sr O O O O Ta O O Ta O Sr Sr Ta", "tags": "1111101001001000110101010100110100111100100110101001001000011110010110111121112112111211121211222122111121221212211111122222212121221122221222221111111111111111111111", "positions_angstrom": [[8.329, 3.923, 14.679], [7.487, 9.119, 12.29], [2.351, 8.519, 11.609], [5.343, 10.397, 12.344], [8.431, 3.805, 13.055], [1.683, 9.349, 6.162], [9.176, 6.812, 9.846], [3.358, 4.165, 8.758], [4.925, 0.256, 5.92], [8.675, 8.248, 10.344], [9.61, 0.079, 6.346], [5.833, 0.377, 8.386], [3.065, 1.963, 11.685], [0.012, 7.313, 9.038], [5.95, 8.423, 5.59], [5.747, 9.278, 8.656], [8.218, 1.932, 10.288], [2.345, 3.331, 12.121], [7.364, 8.308, 6.434], [5.919, 1.449, 12.472], [2.105, 6.207, 8.006], [0.279, 4.685, 12.586], [8.967, 1.576, 6.168], [9.387, 5.123, 15.056], [4.511, 8.769, 7.711], [5.728, 8.928, 10.194], [7.072, 8.589, 8.018], [4.584, 9.181, 6.117], [8.748, 0.42, 10.63], [2.174, 0.658, 12.101], [1.116, 0.447, 8.467], [4.46, 2.218, 12.483], [8.209, 4.13, 6.859], [3.106, 8.949, 5.439], [0.395, 4.463, 17.136], [2.717, 6.019, 12.518], [6.807, 1.944, 11.161], [9.54, 0.755, 18.743], [8.014, 2.541, 7.09], [8.266, 6.064, 8.759], [0.407, 5.186, 15.654], [0.682, 6.831, 7.634], [0.907, 7.991, 6.556], [10.366, 9.46, 12.061], [5.888, 8.997, 11.782], [1.533, 2.036, 8.452], [8.847, 9.478, 11.348], [8.243, 2.182, 8.662], [1.511, 5.08, 10.37], [2.145, 10.183, 7.474], [6.48, 2.259, 6.683], [1.408, 9.849, 11.468], [10.131, 0.107, 7.904], [10.202, 5.732, 6.978], [6.436, 1.662, 13.949], [7.892, 6.78, 6.265], [8.597, 5.654, 7.209], [3.987, 2.076, 7.492], [8.492, 9.428, 6.027], [9.106, 5.779, 11.109], [1.744, 4.807, 11.962], [3.62, 6.562, 10.166], [9.248, 3.102, 10.802], [5.31, 1.259, 7.124], [0.48, 10.253, 5.468], [3.458, 1.906, 10.119], [3.064, 2.584, 8.69], [1.196, 10.263, 9.926], [4.852, 7.794, 12.254], [2.675, 5.5, 9.325], [3.399, 7.258, 11.644], [9.364, 4.343, 11.857], [0.324, 5.63, 20.956], [5.579, 3.427, 18.938], [2.002, 9.456, 22.747], [2.048, 8.388, 18.909], [3.749, 9.672, 19.184], [3.113, 1.75, 15.975], [9.0, 9.456, 22.746], [9.176, 1.051, 16.653], [2.006, 7.025, 20.476], [3.752, 9.129, 24.56], [4.862, 6.059, 18.759], [3.729, 5.595, 20.943], [0.307, 0.348, 20.888], [1.998, 1.483, 22.546], [0.213, 4.486, 19.256], [0.234, 8.143, 20.626], [5.572, 8.558, 18.767], [5.501, 4.204, 22.746], [5.433, 0.503, 19.061], [9.002, 4.208, 22.749], [5.41, 7.034, 20.398], [0.406, 9.654, 17.033], [3.751, 1.437, 24.5], [0.25, 6.689, 24.51], [3.753, 0.068, 23.029], [7.148, 8.166, 20.627], [7.252, 6.688, 24.505], [2.002, 4.207, 22.744], [5.028, 6.801, 15.62], [7.413, 0.31, 20.708], [2.057, 0.445, 18.836], [5.503, 1.931, 20.436], [0.254, 3.878, 24.559], [3.65, 0.374, 20.903], [5.501, 7.983, 24.136], [0.25, 0.07, 23.03], [7.385, 4.424, 19.18], [7.25, 3.878, 24.561], [0.308, 2.938, 20.649], [0.25, 9.131, 24.559], [8.999, 1.484, 22.549], [3.696, 2.907, 20.564], [3.758, 4.44, 19.13], [3.502, 9.577, 17.029], [1.938, 3.111, 18.687], [9.097, 1.813, 20.397], [8.948, 7.178, 20.467], [9.0, 7.984, 24.136], [9.002, 6.735, 22.552], [3.753, 6.687, 24.508], [5.501, 2.732, 24.135], [5.499, 1.483, 22.549], [0.251, 1.437, 24.502], [1.999, 1.728, 20.423], [7.249, 9.129, 24.56], [8.894, 10.484, 15.112], [5.499, 6.731, 22.552], [8.87, 8.731, 18.983], [9.001, 2.732, 24.135], [2.0, 7.985, 24.14], [7.13, 5.618, 20.803], [7.317, 2.853, 20.673], [0.252, 5.322, 23.037], [5.502, 9.454, 22.744], [3.752, 5.321, 23.034], [7.252, 1.436, 24.506], [0.3, 9.613, 19.142], [7.252, 5.319, 23.034], [2.0, 6.735, 22.555], [2.001, 2.732, 24.132], [7.252, 0.07, 23.032], [3.751, 3.878, 24.56], [0.669, 1.66, 16.508], [9.12, 5.796, 19.066], [6.733, 6.273, 15.844], [3.524, 4.262, 16.963], [6.598, 9.903, 15.215], [7.455, 10.491, 17.428], [3.783, 8.2, 20.67], [7.093, 5.481, 17.458], [1.515, 4.1, 15.045], [3.033, 7.008, 16.938], [6.839, 4.651, 14.776], [1.81, 9.793, 14.711], [9.007, 3.27, 18.856], [8.48, 2.726, 15.712], [7.1, 9.676, 19.133], [0.962, 6.66, 15.651], [7.755, 7.727, 15.376], [2.016, 0.025, 16.321], [1.983, 5.679, 18.963], [4.745, 3.292, 14.871], [10.137, 8.511, 14.858], [1.97, 3.143, 16.7]]}, "structure_after_r2SCAN": {"cell_angstrom": [10.5, 10.5, 30.0], "elements": "Si O O O O Si Si O O O Si O Si O O Si Si O Si Si O O O O O O O Si O O Si O O O O O O O Si O Si Si O O Si O Si O O O O Si O O O O Si O O O Si O O Si O O Si O O Si Si Si O O O O Hf O O Hf Hf O O O O O Hf O O O O O Hf O O O Hf O O O O O O Hf O O Hf Hf Hf O O O O O Hf O O Hf Hf Hf O O Hf O O Hf O O O O Hf Hf O O Hf O Hf O Hf Hf O Hf Hf O O O Ta O Sr O O O O Sr O O O O Ta O O Ta O Sr Sr Ta", "tags": "1111101001001000110101010100110100111100100110101001001000011110010110111121112112111211121211222122111121221212211111122222212121221122221222221111111111111111111111", "positions_angstrom": [[8.365, 4.52, 14.628], [7.54, 9.116, 12.26], [2.357, 8.51, 11.576], [5.481, 10.452, 12.502], [8.4, 4.119, 13.067], [1.683, 9.349, 6.162], [9.155, 6.882, 9.825], [3.358, 4.165, 8.758], [4.925, 0.256, 5.92], [8.691, 8.357, 10.246], [9.61, 0.079, 6.346], [5.833, 0.377, 8.386], [3.083, 1.97, 11.667], [0.012, 7.313, 9.038], [5.95, 8.423, 5.59], [5.747, 9.278, 8.656], [8.2, 1.999, 10.317], [2.283, 3.306, 12.038], [7.364, 8.308, 6.434], [5.916, 1.583, 12.564], [2.105, 6.207, 8.006], [0.294, 4.738, 12.558], [8.967, 1.576, 6.168], [9.505, 5.659, 14.916], [4.511, 8.769, 7.711], [5.73, 9.046, 10.22], [7.072, 8.589, 8.018], [4.584, 9.181, 6.117], [8.777, 0.502, 10.659], [2.195, 0.645, 12.042], [1.116, 0.447, 8.467], [4.454, 2.226, 12.43], [8.209, 4.13, 6.859], [3.106, 8.949, 5.439], [0.526, 5.299, 17.067], [2.757, 6.03, 12.478], [6.818, 2.011, 11.214], [9.536, 1.636, 18.717], [8.014, 2.541, 7.09], [8.266, 6.064, 8.759], [0.499, 5.902, 15.539], [0.682, 6.831, 7.634], [0.907, 7.991, 6.556], [10.392, 9.503, 12.042], [5.914, 9.068, 11.82], [1.533, 2.036, 8.452], [8.863, 9.532, 11.317], [8.243, 2.182, 8.662], [1.51, 5.115, 10.364], [2.145, 10.183, 7.474], [6.48, 2.259, 6.683], [1.439, 9.849, 11.423], [10.131, 0.107, 7.904], [10.202, 5.732, 6.978], [6.439, 1.882, 14.022], [7.892, 6.78, 6.265], [8.597, 5.654, 7.209], [3.987, 2.076, 7.492], [8.492, 9.428, 6.027], [9.117, 5.912, 11.117], [1.772, 4.816, 11.957], [3.647, 6.572, 10.13], [9.194, 3.205, 10.818], [5.31, 1.259, 7.124], [0.48, 10.253, 5.468], [3.468, 1.883, 10.09], [3.064, 2.584, 8.69], [1.191, 10.221, 9.887], [4.866, 7.845, 12.224], [2.675, 5.5, 9.325], [3.431, 7.264, 11.614], [9.373, 4.468, 11.836], [0.433, 6.586, 20.857], [5.706, 4.224, 18.775], [2.122, 10.437, 22.69], [2.137, 9.305, 18.86], [3.87, 10.574, 19.145], [3.34, 2.541, 16.164], [9.121, 10.437, 22.688], [9.358, 1.687, 16.559], [2.12, 7.949, 20.408], [3.872, 10.111, 24.502], [5.213, 6.864, 18.765], [3.844, 6.56, 20.868], [0.426, 1.316, 20.822], [2.118, 2.464, 22.488], [0.332, 5.409, 19.166], [0.34, 9.092, 20.595], [5.713, 9.482, 18.758], [5.621, 5.186, 22.688], [5.541, 1.449, 18.915], [9.122, 5.189, 22.692], [5.566, 7.989, 20.375], [0.452, 10.579, 17.016], [3.871, 2.418, 24.443], [0.37, 7.67, 24.453], [3.873, 1.05, 22.972], [7.288, 9.146, 20.604], [7.372, 7.669, 24.448], [2.123, 5.189, 22.687], [5.398, 7.882, 15.632], [7.473, 1.28, 20.643], [2.161, 1.348, 18.78], [5.61, 2.817, 20.37], [0.374, 4.859, 24.502], [3.812, 1.34, 20.824], [5.621, 8.965, 24.078], [0.37, 1.052, 22.973], [7.482, 5.361, 19.169], [7.37, 4.859, 24.504], [0.436, 3.885, 20.575], [0.371, 10.113, 24.502], [9.119, 2.465, 22.492], [3.836, 3.86, 20.508], [3.898, 5.367, 19.094], [3.648, 10.404, 17.044], [2.07, 4.018, 18.627], [9.203, 2.777, 20.344], [9.068, 8.098, 20.41], [9.121, 8.965, 24.079], [9.123, 7.716, 22.494], [3.873, 7.669, 24.45], [5.621, 3.714, 24.078], [5.619, 2.464, 22.492], [0.371, 2.419, 24.445], [2.123, 2.68, 20.352], [7.37, 10.11, 24.503], [9.006, 11.125, 15.04], [5.619, 7.712, 22.495], [8.977, 9.626, 18.913], [9.122, 3.714, 24.078], [2.12, 8.966, 24.082], [7.281, 6.598, 20.777], [7.395, 3.813, 20.628], [0.372, 6.304, 22.979], [5.622, 10.436, 22.686], [3.872, 6.303, 22.977], [7.372, 2.418, 24.449], [0.4, 10.537, 19.139], [7.372, 6.301, 22.976], [2.12, 7.716, 22.497], [2.122, 3.714, 24.074], [7.373, 1.052, 22.975], [3.871, 4.86, 24.502], [0.829, 2.524, 16.451], [9.203, 6.728, 18.983], [6.939, 6.94, 15.713], [3.695, 5.164, 16.944], [6.735, 10.266, 15.208], [7.512, 11.35, 17.3], [3.9, 9.129, 20.6], [7.241, 6.036, 17.274], [1.63, 4.844, 14.964], [3.207, 7.841, 16.773], [6.897, 5.273, 14.7], [2.011, 10.608, 14.793], [9.113, 4.219, 18.848], [8.409, 3.361, 15.731], [7.238, 10.61, 19.087], [1.059, 7.378, 15.498], [8.149, 8.221, 15.272], [2.161, 0.896, 16.38], [2.152, 6.603, 18.875], [5.8, 3.247, 16.26], [10.39, 9.286, 14.754], [2.181, 4.018, 16.615]]}, "run_times": ["melt and quench of 2 cells with the learned potential PET-MAD, 64 runs (166 atoms): 3,141 to 6,192 s each on 4 vCPUs (AMD EPYC).", "r²SCAN relaxation, 128 runs (166 atoms): 117 to 1,399 s each on 16 vCPUs (AMD EPYC, Intel Xeon).", "HSE06 single point, 4 runs (166 atoms): 472 to 750 s each on 16 vCPUs (AMD EPYC, Intel Xeon)."]}